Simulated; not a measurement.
{"formula": "NaCuTiSeS2", "space_group": "Cmcm", "property": "band gap", "method": {"name": "HSE06, without phonons or spin–orbit coupling, but for the values that name the coupling", "program": "dft", "known_error": "In our tests on nine compounds of Cu with an early transition metal, HSE06 was usually too wide, by 0.3 eV on average, and in two such oxides of Ag it was within 0.25."}, "notes": ["The change that spin–orbit coupling makes to the gap is from HSE06 made self-consistent with it.", "Coordinates of k are in the reciprocal axes of the conventional cell.", "The remaining notes are on the crystal's structure and ground state.", "r²SCAN puts Cu's and Ag's filled d levels too high, so such a compound's gap is typically 0.6 to 1.1 eV too narrow, and can close."], "caution": "Some of these results are doubtful; see the notes after them.", "structure": {"cell": {"a": 3.573, "b": 13.261, "c": 9.717}, "sites": [["Na", "4c", 0, 0.233, 0.25], ["Cu", "4c", 0, 0.5322, 0.25], ["Ti", "4a", 0, 0, 0], ["Se", "4c", 0, 0.9135, 0.25], ["S", "8f", 0, 0.3786, 0.5559]], "relaxed_in": "r²SCAN", "starting_structure": "a calculated one from the Open Quantum Materials Database"}, "values": {"band_gap_eV": 0.17, "gap_type": "indirect, but nearly direct", "valence_top_at": "zone-boundary point k = (0, 1, 0)", "conduction_bottom_at": "Γ", "least_direct_gap_eV": 0.18, "least_direct_gap_at": "Γ", "band_gap_with_spin_orbit_eV": 0.15, "gap_type_with_spin_orbit": "direct", "valence_top_with_spin_orbit_at": "Γ", "least_direct_gap_with_spin_orbit_eV": 0.15}, "ground_state": {"method": "r²SCAN", "program": "dft", "energy_above_hull_meV_per_atom": 33, "band_gap_eV": 0.0, "magnetic_order": "none"}, "notes_on_the_results": {"notes": ["In so narrow a gap the coupling may have inverted the bands, which this calculation doesn't check."]}, "run_times": {"this_property": ["HSE06 single point with band energies, 7 runs (12 atoms): from 18 s (80 k-points, bands at 5 k-points) to 45 s (80 k-points, bands at 4 k-points) on 16 vCPUs, summing to 3.7 min.", "HSE06 single point, 3 runs (12 atoms): from 9 s (24 k-points) to 28 s (48 k-points) on 16 vCPUs, summing to 61 s.", "r²SCAN+SOC single point with band energies (12 atoms, 108 k-points, with a search for the band edges over many further k-points): 39 s on 16 vCPUs (Intel Xeon).", "HSE06+SOC single point with band energies, 3 runs (12 atoms, 48 k-points): from 2.7 min to 4.2 min (both of those: bands at 4 k-points) on 32 vCPUs (Intel Xeon), summing to 10 min.", "Together these used 6.8 vCPU-hours."]}}